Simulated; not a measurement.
{"formula": "Fr2PaBr6", "space_group": "Fm-3m", "property": "band gap", "method": {"name": "HSE06, without phonons or spin–orbit coupling", "program": "dft", "known_error": "We have no test on such magnets, and in our tests on four magnetic dioxides of actinides HSE06 missed the measured gap by 0.3 eV on average."}, "notes": ["Spin–orbit coupling, which is left out, splits a partly filled f shell, and may change this gap markedly.", "The remaining notes are on the crystal's structure and ground state.", "Nearly all the compounds of Fr from which the hull is built are copies of like elements' compounds, so a missing competing phase is likelier than usual.", "Few compounds of Pa have been made, so a missing competing phase is likelier than usual.", "A partly filled 5f shell has several states in r²SCAN, and a calculation can end in one that is up to 0.1 eV per atom above the lowest, with another gap and another ranking of the magnetic orders.", "r²SCAN puts the filled 5f levels of protactinium too high and the empty ones too low, so the real gap may be much wider than r²SCAN's, as it was by 1.5 to 2 eV in our tests of three dioxides.", "r²SCAN+rVV10 can choose the wrong magnetic order, or give one to a crystal that really has none."], "caution": "The crystal's structure or ground state is in some doubt; see the notes after the results.", "values": {"band_gap_eV": 3.31, "gap_type": "direct", "valence_top_at": "L", "conduction_bottom_at": "L", "least_direct_gap_eV": 3.31, "band_gap_with_spin_orbit_eV": null}, "structure": {"cell": {"a": 11.131}, "sites": [["Fr", "8c", 0.25, 0.25, 0.25], ["Pa", "4a", 0, 0, 0], ["Br", "24e", 0.2513, 0, 0]], "relaxed_in": "r²SCAN+rVV10", "starting_structure": "a guess, made by putting other elements into another crystal's structure, with its cell estimated from like compounds, by learned potentials and a fit to DFT's volumes"}, "ground_state": {"method": "r²SCAN+rVV10", "program": "dft", "energy_above_hull_meV_per_atom": 0, "band_gap_eV": 1.22, "band_gap_with_spin_orbit_eV": 1.04, "magnetic_order": "ferromagnetic", "kind_of_order_is_decided_in_this_method": false}, "notes_on_the_results": {"notes": ["Both edges belong to the majority spin.", "The valence bands are as high at W, to within 0.01 eV.", "HSE06 with spin–orbit coupling isn't set up here for magnets. The change that the coupling makes in r²SCAN+rVV10 would leave a gap of 3.13 eV, but what it does to this partly filled shell there needn't hold in HSE06.", "The remaining notes are on the crystal's structure and ground state.", "The ground state's moments on protactinium are the spins alone, without the orbital moments that spin–orbit coupling brings. The real moments on protactinium, and their order, may be quite different, or they may vanish.", "The magnetic order is undecided, since the lowest states are too close to rank with confidence. The spins lie 7.9 Å or more apart and hardly couple, so they would be paramagnetic at all but the lowest temperatures.", "The gap depends on the order: in r²SCAN+rVV10 and on the same k-points, another state, with opposed spins and no net moment, has a gap that is 0.05 eV wider."]}, "run_times": {"this_property": ["HSE06 single point with band energies, 2 runs (9 atoms, 3×3×3 k-mesh, bands at 3 k-points, spin-polarised): 1.7 to 2.2 min each on 32 vCPUs (Intel Xeon).", "PBEsol+U single point, 2 runs (9 atoms, 2×2×2 k-mesh, spin-polarised): 6 to 7 s each on 4 vCPUs (Intel Xeon).", "PBEsol+U search for the lowest filling of the orbitals (9 atoms, 2×2×2 k-mesh, spin-polarised, light settings): 5 s on 4 vCPUs (Intel Xeon).", "Together these used 2.1 vCPU-hours."]}}